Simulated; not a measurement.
{"formula": "CsAuO", "space_group": "I4/mmm", "property": "band gap", "method": {"name": "HSE06, without phonons or spin–orbit coupling, but for the values that name the coupling", "program": "dft", "known_error": "In our tests on 150 semiconductors to which it gave 1 to 4 eV, HSE06 missed the measured gap by 0.3 eV on average, and was up to about 1 eV too narrow in ionic ones."}, "notes": ["The change that spin–orbit coupling makes to the gap is from HSE06 made self-consistent with it.", "In our tests on 16 gaps under 4 eV, HSE06 with the coupling was 0.2 eV narrower than measured on average, and it can be 1 eV narrower in an ionic crystal."], "caution": "The crystal's structure or ground state is in some doubt; see the notes after the results.", "structure": {"cell": {"a": 10.092, "c": 6.137}, "sites": [["Cs", "8i", 0.2981, 0, 0], ["Au", "8h", 0.3532, 0.3532, 0], ["O", "8j", 0.2163, 0.5, 0]], "relaxed_in": "r²SCAN+rVV10", "starting_structure": "a calculated one from the Materials Project"}, "values": {"band_gap_eV": 2.47, "gap_type": "direct", "valence_top_at": "Γ", "conduction_bottom_at": "Γ", "least_direct_gap_eV": 2.47, "band_gap_with_spin_orbit_eV": 2.38, "least_direct_gap_with_spin_orbit_eV": 2.38}, "ground_state": {"method": "r²SCAN+rVV10", "program": "dft", "energy_above_hull_meV_per_atom": 0, "band_gap_eV": 1.55, "band_gap_with_spin_orbit_eV": 1.46, "magnetic_order": "none"}, "notes_on_the_results": {"notes": ["The remaining notes are on the crystal's structure and ground state.", "Learned potentials relaxed some other structures of this formula and put them higher, and DFT didn't calculate them, so one may still be lower."]}, "run_times": {"this_property": ["HSE06 single point with band energies, 2 runs (12 atoms): 16 s (3×3×3 k-mesh, bands at 1 k-point) and 26 s (45 k-points, bands at 4 k-points) on 16 vCPUs (AMD EPYC).", "HSE06+SOC single point with band energies (12 atoms, 3×3×3 k-mesh, bands at 1 k-point): 1.7 min on 32 vCPUs (AMD EPYC).", "Together these used 65 vCPU-minutes."]}}